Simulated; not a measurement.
{"fragment": "HCHO", "formula": "CH2O", "covered_by": "F*, 12 in the cell, or 10.7 a nm²", "face": "Mo(110)", "about": "Part of a network of reactions for the thermal atomic layer deposition of Mo on itself. The slab was cut from the crystal at rev-vdW-DF2's lattice (a = 3.149 Å), and is 6.7 Å thick, with its lowest 50% of atoms held. In rev-vdW-DF2's tests of this slab with Cl, CO and an adatom, a finer k-mesh than the energies' moved an energy of adsorption by up to 0.03 eV (1.5%), a wider cell (where the site was the same) by 0.02 eV (0.8%), and more held layers by 0.02 eV (0.9%), where the percentages are of those energies' mean size. ", "method": "Plane-wave PAW DFT in our DFT code. rev-vdW-DF2 made the structures and vibrations, from starts that learned potentials proposed, and r²SCAN+rVV10, optB88-vdW and RPBE are single points on those structures. optB88-vdW is close kin to rev-vdW-DF2, so their agreement shows little. RPBE has no dispersion, so it binds large fragments too weakly, to the slab and to each other. A star marks what is adsorbed. Energies are electronic, with no zero-point energy unless they say so. PET-MAD ran with D3 dispersion. The slab is Mo64, with its lowest 32 atoms held, in a cell of 1.12 nm² by 22.5 Å, with a dipole correction. Its k-mesh is 2×2 shifted for structures and 3×3 for energies, which are extrapolated from a Gaussian smearing of 0.2 eV. Each energy had a search for lower electronic states. rev-vdW-DF2's also tested for a magnet, and the other methods have spin only where it found one. In a bond or a structure the slab's atoms are marked (s) and the layer's (l), and z is from the slab's highest atom under the layer alone. Atoms count as bonded within 1.22 times the sum of their covalent radii plus 0.1 Å, and hollows of different stacking aren't told apart. Wavenumbers are with the slab held still, so by the reduced mass the stretch of a bond to one of its atoms is too low, by up to about half where that atom is much the lighter. The layer is held still too, so the stretch of a heavy atom's bond to one of its light atoms can be several times too low. The layer's copies are spectators, and whatever the equation names is added to them. Every structure has that same count, which stay whole on the slab but are arranged anew, and its energy is taken against the layer alone, as its own search arranged it, which needn't be the lowest way. What is added can squeeze the spectators into the rest of a small cell, which can cost more than on a wide face at this coverage. Only a metal atom that is added, bare or in a complex, may bond to spectators, and not if one of its ligands is their like. Any other bond to one counts as another species, and so as another step. Whether such a layer would form, or last at a process's temperature, isn't tested here.", "the_layer_alone_in_rev-vdW-DF2": {"copies_by_their_bonds": {"F to 3 Mo": 8, "F to 2 Mo": 4}}, "known_errors": ["Against 9 binding energies of H, O and small molecules on Ru, Rh and Ir, derived from measurements, the mean absolute error was 0.33 eV (29% of the mean size) in rev-vdW-DF2, 0.49 (43%) in r²SCAN+rVV10, 0.33 (29%) in optB88-vdW and 0.29 (25%) in RPBE. In rev-vdW-DF2, all of them were too strong. RPBE's error is mostly that of NH₃ and two alkanes, which it binds too weakly or not at all. In rev-vdW-DF2, 7 differences between them of over 0.2 eV (0.61 on average) were 25% off, and 100% had the right sign. So rev-vdW-DF2 missed our pass mark (0.2 eV and 25%, with differences under 50% off and 85% right in sign). Trends between faces are barely tested. No measured case had a halogen, a precursor or a large ligand, or was on Mo or a compound.", "That check is of clean faces. Among spectators only two values were checked, water's binding among O on Ru and CO's barrier to burning among O on Rh (with 0.44 of a layer, against the measured 0.5), and the mean absolute error was 0.18 eV (20% of the mean size) in rev-vdW-DF2, 0.33 (37%) in r²SCAN+rVV10, 0.18 (21%) in optB88-vdW and 0.27 (30%) in RPBE. These are too few for a pass.", "A lower arrangement may exist. A fragment that is no step's reactant has seldom had such a start.", "Of 161 random states and tops on covered faces, a search twice as long from another seed found one lower by over 0.1 eV for 29 (18%), by 1.12 eV at most, and only a higher one for 25. It found one for 1 of the 2 that had none.", "In 14 random cases with no spin in the narrower cells, VASP's r²SCAN+rVV10 gave the saddles' heights over their two ends within 0.008 eV of this program's on average (1.0% of their mean size), and 0.04 eV at worst."], "search": "The learned potential PET-MAD relaxed 72 starts, and then 32 changes to the lowest. Another learned potential relaxed the lowest again. DFT relaxed 6 of the proposed structures. The given state is from one that was taken from the path of a step.", "reaction": "HCHO(g) → HCHO*", "its_energy_eV": {"covered": {"rev-vdW-DF2": -2.07, "r²SCAN+rVV10": -2.3, "optB88-vdW": -1.98, "RPBE": -1.27, "range": "1.03 eV, 54% of their mean size (0.32 eV without RPBE)", "signs": "agree"}, "clean": {"rev-vdW-DF2": -2.39, "r²SCAN+rVV10": -2.68, "optB88-vdW": -2.33, "RPBE": -1.57}}, "rise_from_the_clean_face_eV": {"rev-vdW-DF2": 0.32, "r²SCAN+rVV10": 0.38, "optB88-vdW": 0.35, "RPBE": 0.3, "range": "0.08 eV, 24% of their mean size (0.06 eV without RPBE)", "signs": "agree"}, "in_rev-vdW-DF2": {"bonded": "C to 3 Mo; H to 1 Mo; O to 2 Mo", "bonded_on_the_clean_face": "C to 3 Mo; H to 1 Mo; O to 2 Mo", "bonds_to_the_slab_Å": {"C1–Mo(s)": [2.31, 2.44, 2.47], "H2–Mo(s)": [2.05], "O4–Mo(s)": [2.08, 2.21]}, "own_bonds_Å": {"C1–H2": 1.16, "C1–H3": 1.1, "C1–O4": 1.42}, "bader_charge_e": -0.88, "bader_charges_e": {"C1": 0.04, "H2": -0.0, "H3": 0.1, "O4": -1.02}, "work_function_eV": {"the_layer_alone": 5.59, "with_it": 5.73}, "wavenumbers_cm-1": "195 239 322 403 460 625 915 1050 1169 1392 2360 2943", "to_the_nearest_spectators_Å": ["O4–F(l) 2.72", "C1–F(l) 2.93", "H3–F(l) 3.15"], "structure_Å": "C1 0.00 0.00 1.58; H2 -0.36 -1.07 1.83; H3 -0.40 0.61 2.41; O4 1.42 0.02 1.57; Mo(s) -0.45 -1.41 -0.19; Mo(s) -1.41 1.15 -0.09; Mo(s) 1.26 1.21 -0.13; Mo(s) 2.31 -1.28 0.02; F(l) 3.64 -1.54 1.64; F(l) -2.88 0.50 1.40; F(l) -0.89 3.63 1.65"}, "run_times": ["a search for a fragment's layers with the learned potential PET-MAD (90 atoms): 5,253 s on 16 vCPUs (AMD EPYC).", "anneals by molecular dynamics, and relaxations with a learned potential, and not DFT (76 atoms): 202 s on one shared H100.", "relaxations with a learned potential, and not DFT, 2 runs (76 to 80 atoms): 1 to 2 s each on one shared H100.", "rev-vdW-DF2 relaxation of a slab in our DFT code, 11 runs (76 to 80 atoms): 33 to 221 s each on 16 vCPUs (AMD EPYC, Intel Xeon).", "rev-vdW-DF2 single point on a slab in our DFT code, with a search for lower electronic states, 3 runs (76 to 80 atoms): 23 to 959 s each on 16 vCPUs (AMD EPYC, Intel Xeon).", "a search for a fragment's poses with the learned potential PET-MAD (68 atoms): 79 s on 16 vCPUs (AMD EPYC).", "a search for a fragment's poses among spectators with the learned potential PET-MAD (80 atoms): 207 s on 16 vCPUs (Intel Xeon).", "r²SCAN+rVV10 single point on a slab in our DFT code, with a search for lower electronic states, 2 runs (76 to 80 atoms): 131 to 183 s each on 16 vCPUs (AMD EPYC, Intel Xeon).", "optB88-vdW single point on a slab in our DFT code, with a search for lower electronic states, 2 runs (76 to 80 atoms): 45 to 95 s each on 16 vCPUs (AMD EPYC, Intel Xeon).", "RPBE single point on a slab in our DFT code, with a search for lower electronic states, 2 runs (76 to 80 atoms): 31 to 53 s each on 16 vCPUs (AMD EPYC).", "rev-vdW-DF2 force constants of an adsorbate by finite differences in our DFT code (80 atoms): 394 s on 16 vCPUs (Intel Xeon)."]}